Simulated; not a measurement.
{"material": "amorphous SiO₂/largely crystalline HfO₂ with an oxide layer of 75% U and 25% Te", "family": "dipole layers between amorphous silica and largely crystalline hafnia", "design": {"dopant": "Te", "codopant": "U", "share": 75}, "added_cations_1e14_per_cm2": {"Te": 1.81, "U": 5.44}, "method": "Learned potentials made this structure. NEP89 quenched the two films, and PET-MAD relaxed them, and then, with every mass set to 25 u, melted the middle of the stack at 5000 K, held it at 3200 K for 4.5 ps, cooled it to 1400 K in 9 ps and then to 100 K, and relaxed it. r²SCAN at 500 eV (PAW, Γ point, dipole correction) then relaxed it for up to 12 steps, towards 0.12 eV/Å. Atoms tagged 0 stayed where the potentials put them, and those tagged 2 moved as one body. The undoped stacks' and crystalline oxides' values were calculated beforehand in the DFT code, with the same PAW files. A threshold shift is the vacuum step of a blank, which is the same stack with a layer of HfO₂, less this stack's.", "check_against_measurements": "This method missed its check: for six elements, differences between mean shifts were 0.32 V off, where 0.25 was allowed and predicting no change gives 0.44. That supports a large change's direction, and not its size. The other quantities are unchecked. No measured shift was compared for Te. No measured shift was compared for U.", "limits": "There is no silicon channel, gate metal or fixed charge, and the layer was put at the interface by hand. The potentials have no explicit long-range electrostatics. PET-MAD's energies favour large dipoles more than r²SCAN's do, so it probably exaggerates differences between layers. The slab's free faces can set its gap. The melt's height is fixed by an assumed volume for each oxide, which the added thickness mostly repeats.", "note": "This is one small glass. Its step scatters from glass to glass by 0.6 to 1.2 V, depending on the layer, so only the mean of many is a prediction. A state's shares are as the DFT code divides it among the atoms, and another division would give other shares.", "zero_of_the_shifts": "The blank only adds HfO₂ to HfO₂, which should shift nothing, yet its vacuum step lies 0.26 ± 0.05 V from that of the stack with no layer, for an unknown cause. So the zero of these shifts is unsure by about that much, and those from the blank were mostly more negative than the measured ones.", "threshold_shift_of_all_cells_V": {"mean": -0.305, "standard_error": 0.071, "cells": 121, "mean_from_the_stack_with_no_layer": -0.029}, "r2SCAN": {"vacuum_step_hafnia_less_silica_eV": -0.74, "slab_gap_eV": 1.634, "highest_filled_state_shares": {"Si": 0.0, "O": 0.95, "Hf": 0.04, "U": 0.0, "Te": 0.0}, "lowest_empty_state_shares": {"Si": 0.0, "O": 0.09, "Hf": 0.0, "U": 0.91, "Te": 0.0}, "threshold_shift_V": -1.043, "largest_force_left_eV_per_angstrom": 0.197, "dopants": {"Te": {"effective_coordination_number": 3.11, "oxygen_bond_angstrom": 1.92, "share_of_its_oxygens_on_Si": 0.57, "share_of_its_oxygens_on_Hf": 0.0}, "U": {"effective_coordination_number": 3.73, "oxygen_bond_angstrom": 1.964, "share_of_its_oxygens_on_Si": 0.17, "share_of_its_oxygens_on_Hf": 0.33}}, "Si_O_Si_bridges": 42, "oxygens_on_one_Si": 12, "O_O_bonds": 0}, "structure_from_the_learned_potentials": {"cell_angstrom": [10.5, 10.5, 31.0], "elements": "Si Si Si O O Si O Si O O O O O Si O Si O Si O O O Si O O Si O O O O O Si Si Si O Si Si O Si O O O O Si O Si O O O O O Si Si O O O Si Si O O O Si O O Si O O O O O O O O O O Hf O Hf Hf Hf O O Hf O O O O O O Hf Hf O Hf Hf O O Hf Hf O O Hf Hf Hf O O O Hf O Hf O Hf Hf O O O O O Hf O O Hf O O O O O O O O O O Hf O O O O O Hf O O Hf O O O Hf O O O O O O O O O O O U Te U O U O O U O O O O U Te O U O O O", "tags": "011111111000010101011101111100100011001111100111110000000001000010010111211122221121122112212122121221212111221211121122111121211211222121222221111111111111111111111111111111", "positions_angstrom": [[6.223, 4.49, 6.704], [6.045, 4.156, 9.784], [8.486, 2.638, 10.824], [2.84, 2.055, 11.908], [8.445, 7.104, 12.686], [1.464, 5.703, 10.656], [1.002, 5.08, 9.243], [9.441, 7.042, 11.405], [0.074, 5.884, 11.516], [4.187, 0.811, 6.053], [7.568, 8.087, 6.155], [6.368, 3.982, 8.232], [7.666, 4.291, 5.956], [5.549, 4.479, 13.949], [9.73, 7.758, 7.636], [3.302, 0.474, 11.697], [4.166, 2.169, 8.248], [7.553, 0.14, 15.95], [9.373, 4.705, 7.89], [6.47, 8.662, 13.584], [4.268, 10.344, 12.874], [4.741, 10.147, 16.556], [4.89, 8.663, 6.508], [9.278, 4.596, 13.806], [6.818, 7.25, 12.792], [8.412, 6.807, 10.136], [6.27, 7.665, 11.322], [8.359, 0.565, 14.598], [3.679, 10.112, 8.347], [10.27, 10.38, 7.364], [7.426, 0.08, 9.563], [9.988, 9.17, 8.378], [6.169, 7.696, 6.964], [6.127, 0.39, 8.529], [6.796, 7.038, 9.929], [3.637, 3.488, 11.512], [9.416, 6.224, 5.607], [9.2, 7.764, 6.101], [9.813, 3.378, 10.279], [2.592, 4.653, 11.153], [3.831, 5.593, 17.573], [10.336, 8.425, 11.248], [1.311, 8.671, 10.552], [8.571, 9.499, 9.055], [10.389, 3.931, 8.903], [5.867, 5.729, 9.919], [8.217, 1.469, 9.736], [7.241, 3.669, 10.743], [2.088, 7.23, 10.582], [6.89, 10.172, 11.085], [9.216, 4.729, 6.26], [3.746, 9.859, 6.727], [6.428, 7.874, 8.588], [5.076, 3.48, 6.098], [2.205, 9.547, 6.186], [0.645, 10.102, 6.03], [0.906, 2.618, 6.361], [0.977, 9.071, 8.998], [0.717, 1.18, 5.559], [4.706, 3.421, 10.314], [3.995, 2.358, 6.627], [5.842, 6.102, 6.666], [2.51, 2.918, 6.235], [4.596, 0.791, 9.01], [4.42, 0.702, 10.564], [0.59, 2.769, 7.981], [10.373, 3.712, 5.684], [2.236, 0.623, 18.35], [10.183, 8.895, 5.335], [6.069, 5.939, 13.369], [5.952, 10.448, 15.426], [4.504, 3.754, 12.852], [9.78, 4.73, 23.842], [5.071, 3.366, 18.35], [9.753, 1.721, 21.509], [0.75, 9.409, 16.835], [1.032, 0.596, 24.135], [6.28, 8.504, 25.232], [2.776, 3.257, 25.235], [6.28, 9.978, 23.843], [4.343, 3.533, 22.05], [9.772, 4.922, 21.472], [6.28, 2.005, 23.65], [6.215, 1.848, 20.532], [7.301, 8.351, 20.414], [4.528, 1.961, 25.608], [1.03, 1.966, 25.608], [9.044, 4.123, 16.293], [6.4, 10.22, 21.129], [9.78, 3.259, 25.235], [2.782, 9.98, 23.849], [2.838, 0.978, 21.492], [6.277, 3.256, 25.234], [6.804, 3.476, 14.224], [1.03, 7.214, 25.608], [9.783, 8.508, 25.236], [2.582, 4.351, 21.491], [2.78, 2.008, 23.649], [1.045, 5.762, 22.039], [4.53, 0.594, 24.134], [4.528, 5.842, 24.128], [5.622, 5.383, 18.648], [6.283, 7.254, 23.646], [8.463, 3.328, 21.689], [8.026, 1.961, 25.606], [6.474, 1.822, 18.472], [0.171, 7.561, 14.772], [3.449, 7.664, 20.721], [8.031, 7.211, 25.601], [1.029, 5.847, 24.132], [6.263, 3.328, 21.782], [1.026, 4.408, 25.661], [4.448, 4.59, 15.124], [0.684, 3.334, 21.535], [8.671, 2.123, 12.32], [4.529, 4.402, 25.656], [6.902, 8.428, 18.305], [1.667, 3.729, 18.074], [9.786, 2.01, 23.651], [2.781, 8.506, 25.234], [4.357, 6.182, 22.007], [5.206, 8.85, 17.381], [8.03, 6.698, 15.418], [6.267, 4.941, 20.504], [8.028, 4.403, 25.657], [8.092, 5.993, 22.039], [9.782, 9.98, 23.848], [0.925, 0.662, 22.051], [1.056, 5.074, 15.885], [6.279, 4.728, 23.842], [6.3, 6.906, 21.441], [5.062, 8.644, 21.529], [4.532, 7.209, 25.601], [2.779, 7.257, 23.648], [9.791, 7.26, 23.649], [4.716, 0.988, 17.522], [8.029, 5.842, 24.13], [2.727, 5.626, 20.002], [2.777, 4.73, 23.846], [8.03, 0.592, 24.135], [4.532, 9.651, 25.659], [8.029, 9.652, 25.66], [1.032, 9.656, 25.665], [3.232, 2.46, 18.14], [0.224, 6.629, 17.732], [7.089, 6.437, 17.984], [4.667, 0.572, 22.062], [2.913, 2.474, 20.172], [2.138, 9.9, 11.299], [9.922, 4.696, 19.472], [2.894, 2.468, 15.995], [3.345, 10.022, 15.793], [2.546, 7.409, 16.086], [8.1, 0.488, 21.978], [7.524, 1.51, 16.796], [0.979, 9.848, 18.95], [1.747, 8.914, 15.307], [2.424, 3.753, 14.728], [8.002, 3.091, 18.782], [8.905, 2.799, 14.384], [5.064, 7.099, 19.575], [10.235, 1.317, 19.609], [2.023, 6.131, 17.812], [6.654, 10.387, 19.138], [2.341, 7.966, 18.932], [10.146, 8.854, 19.581], [0.384, 2.595, 14.382], [9.705, 6.012, 15.54], [6.258, 10.437, 12.946], [10.309, 1.848, 16.975], [9.953, 3.158, 18.184], [1.974, 4.951, 13.512], [2.632, 9.667, 20.692], [7.957, 9.368, 16.859]]}, "structure_after_r2SCAN": {"cell_angstrom": [10.5, 10.5, 31.0], "elements": "Si Si Si O O Si O Si O O O O O Si O Si O Si O O O Si O O Si O O O O O Si Si Si O Si Si O Si O O O O Si O Si O O O O O Si Si O O O Si Si O O O Si O O Si O O O O O O O O O O Hf O Hf Hf Hf O O Hf O O O O O O Hf Hf O Hf Hf O O Hf Hf O O Hf Hf Hf O O O Hf O Hf O Hf Hf O O O O O Hf O O Hf O O O O O O O O O O Hf O O O O O Hf O O Hf O O O Hf O O O O O O O O O O O U Te U O U O O U O O O O U Te O U O O O", "tags": "011111111000010101011101111100100011001111100111110000000001000010010111211122221121122112212122121221212111221211121122111121211211222121222221111111111111111111111111111111", "positions_angstrom": [[6.223, 4.49, 6.704], [5.952, 4.189, 9.78], [8.438, 2.695, 10.884], [2.814, 2.066, 11.899], [8.409, 7.32, 12.71], [1.368, 5.705, 10.75], [1.019, 5.043, 9.315], [9.384, 7.135, 11.425], [-0.034, 5.932, 11.561], [4.187, 0.811, 6.053], [7.568, 8.087, 6.155], [6.368, 3.982, 8.232], [7.666, 4.291, 5.956], [5.446, 4.711, 13.952], [9.73, 7.758, 7.636], [3.269, 0.508, 11.672], [4.166, 2.169, 8.248], [7.106, 0.698, 16.059], [9.373, 4.705, 7.89], [6.388, 8.881, 13.584], [4.232, 10.379, 12.84], [4.257, 10.908, 16.492], [4.89, 8.663, 6.508], [9.045, 5.015, 13.908], [6.773, 7.435, 12.849], [8.371, 6.844, 10.17], [6.25, 7.776, 11.332], [8.107, 1.074, 14.819], [3.679, 10.112, 8.347], [10.27, 10.38, 7.364], [7.434, 0.101, 9.575], [9.988, 9.17, 8.378], [6.169, 7.696, 6.964], [6.127, 0.39, 8.529], [6.759, 7.088, 9.967], [3.538, 3.537, 11.6], [9.416, 6.224, 5.607], [9.2, 7.764, 6.101], [9.733, 3.44, 10.265], [2.344, 4.615, 11.46], [3.282, 6.271, 17.379], [10.32, 8.478, 11.24], [1.302, 8.673, 10.552], [8.571, 9.499, 9.055], [10.389, 3.931, 8.903], [5.856, 5.768, 9.942], [8.257, 1.455, 9.842], [7.093, 3.593, 10.738], [2.033, 7.208, 10.613], [6.842, 10.223, 11.084], [9.216, 4.729, 6.26], [3.746, 9.859, 6.727], [6.428, 7.874, 8.588], [5.076, 3.48, 6.098], [2.205, 9.547, 6.186], [0.645, 10.102, 6.03], [0.906, 2.618, 6.361], [0.977, 9.071, 8.998], [0.717, 1.18, 5.559], [4.533, 3.591, 10.331], [3.995, 2.358, 6.627], [5.842, 6.102, 6.666], [2.51, 2.918, 6.235], [4.596, 0.791, 9.01], [4.41, 0.756, 10.56], [0.59, 2.769, 7.981], [10.373, 3.712, 5.684], [1.878, 1.308, 18.475], [10.183, 8.895, 5.335], [5.984, 6.088, 13.253], [5.546, 11.037, 15.402], [4.38, 3.897, 12.935], [9.538, 5.486, 23.913], [4.583, 4.068, 18.479], [9.475, 2.495, 21.596], [0.282, 10.158, 17.149], [0.789, 1.351, 24.206], [6.038, 9.26, 25.303], [2.534, 4.013, 25.305], [6.038, 10.733, 23.913], [4.069, 4.194, 22.106], [9.533, 5.705, 21.541], [6.037, 2.761, 23.72], [6.001, 2.603, 20.609], [6.928, 9.089, 20.446], [4.286, 2.716, 25.678], [0.787, 2.721, 25.678], [8.664, 4.94, 16.432], [6.099, 10.963, 21.225], [9.537, 4.015, 25.305], [2.539, 10.736, 23.919], [2.6, 1.812, 21.637], [6.034, 4.012, 25.304], [6.681, 3.719, 14.302], [0.787, 7.969, 25.678], [9.54, 9.264, 25.307], [2.372, 5.099, 21.523], [2.538, 2.764, 23.72], [0.885, 6.565, 22.025], [4.287, 1.35, 24.204], [4.285, 6.598, 24.198], [4.867, 6.113, 18.858], [6.04, 8.01, 23.716], [8.201, 4.103, 21.764], [7.783, 2.717, 25.676], [5.986, 2.51, 18.534], [-0.414, 8.277, 14.939], [3.12, 8.465, 21.001], [7.788, 7.967, 25.672], [0.786, 6.603, 24.202], [6.023, 4.092, 21.84], [0.783, 5.164, 25.731], [4.367, 5.028, 15.11], [0.407, 4.118, 21.622], [8.631, 2.39, 12.439], [4.286, 5.158, 25.726], [6.187, 9.079, 18.389], [1.162, 4.419, 18.203], [9.543, 2.766, 23.721], [2.538, 9.262, 25.305], [4.057, 6.888, 22.094], [4.551, 9.616, 17.391], [7.482, 7.161, 15.185], [5.892, 5.715, 20.581], [7.786, 5.159, 25.727], [7.816, 6.744, 22.102], [9.54, 10.736, 23.918], [0.664, 1.426, 22.097], [0.791, 5.824, 15.919], [6.036, 5.483, 23.913], [6.028, 7.649, 21.521], [4.762, 9.383, 21.741], [4.289, 7.965, 25.672], [2.536, 8.013, 23.718], [9.548, 8.015, 23.719], [4.264, 1.782, 17.421], [7.786, 6.598, 24.2], [2.781, 6.12, 19.895], [2.534, 5.486, 23.916], [7.787, 1.348, 24.205], [4.289, 10.406, 25.73], [7.786, 10.408, 25.73], [0.79, 10.412, 25.735], [2.762, 3.169, 18.204], [-0.268, 7.311, 17.724], [6.288, 7.111, 18.001], [4.423, 1.339, 22.139], [2.562, 3.2, 20.246], [2.136, 9.909, 11.27], [9.525, 5.468, 19.571], [2.428, 3.388, 16.089], [2.841, 10.858, 15.704], [2.023, 8.303, 16.237], [7.845, 1.236, 22.04], [7.041, 2.037, 16.936], [0.657, 10.588, 19.265], [1.168, 9.8, 15.538], [2.247, 4.671, 14.772], [7.62, 3.733, 18.792], [8.79, 3.208, 14.496], [4.614, 7.991, 19.702], [9.891, 2.072, 19.662], [1.542, 6.882, 17.832], [5.954, 11.076, 19.234], [1.804, 8.539, 19.254], [9.88, 9.657, 20.066], [0.23, 3.187, 14.353], [9.226, 6.673, 15.547], [6.172, 10.604, 12.887], [9.778, 2.667, 16.875], [9.526, 3.898, 18.26], [2.118, 6.02, 13.646], [2.396, 10.458, 20.811], [7.378, 9.892, 16.97]]}, "run_times": ["melt and quench of 2 cells with the learned potential PET-MAD, 64 runs (174 atoms): 2,227 to 6,177 s each on 4 vCPUs (AMD EPYC, Intel Xeon).", "r²SCAN relaxation, 127 runs (174 atoms): 573 to 6,241 s each on 16 vCPUs (AMD EPYC, Intel Xeon).", "HSE06 single point, 4 runs (174 atoms): 844 to 1,177 s each on 16 vCPUs (AMD EPYC)."]}